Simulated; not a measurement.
{"formula": "KCr3Se3", "space_group": "P6_3/m", "property": "electric field gradients and quadrupole couplings", "method": {"name": "r²SCAN", "program": "dft", "known_error": "In our tests on 74 crystals, none a known magnet or with a U, 83 quadrupole couplings lay typically 10% from the measured ones, but small ones can be far off, and in four salts with nearly degenerate d orbitals Fe's Mössbauer splittings were mostly 1.6 to 3 times too large."}, "notes": ["The gradients are for atoms at rest. Vzz is the tensor's principal value of largest size. A coupling is the size of eQVzz/h, for the isotope's tabulated quadrupole moment Q (Stone, IAEA, INDC(NDS)-0833, 2021).", "The gradients are those of the magnetic state, whose order, uneven filling of the orbitals or slight distortion can give a site a gradient or an asymmetry that the structure's symmetry forbids. Where it makes a site's atoms differ, the largest is given. An NQR line leaves out the hyperfine field of that order, which would split it.", "The remaining notes are on the crystal's structure and ground state.", "r²SCAN can choose the wrong magnetic order, or give one to a crystal that really has none.", "r²SCAN puts the magnetic metals Cr, Fe and Co too low in energy beside many of their compounds, so this crystal's energy above the hull may be too high."], "caution": "Some of these results are doubtful; see the notes after them.", "structure": {"cell": {"a": 9.083, "c": 4.52}, "sites": [["K", "2c", "1/3", "2/3", 0.25], ["Cr", "6h", 0.0365, 0.2063, 0.25], ["Se", "6h", 0.3487, 0.2866, 0.25]], "relaxed_in": "r²SCAN", "starting_structure": "a guess, made by putting other elements into another crystal's structure, and relaxing or resizing it with learned potentials"}, "values": {"sites": {"K": {"Vzz_1e21_V_per_m2": 0.66, "asymmetry": 0.0, "Vzz_axis": "along c", "isotope": "39K", "quadrupole_coupling_size_MHz": 0.966, "highest_NQR_line_MHz": 0.483}, "Cr": {"Vzz_1e21_V_per_m2": 2.82, "asymmetry": 0.83, "isotope": "53Cr", "quadrupole_coupling_size_MHz": 10.2, "highest_NQR_line_MHz": 5.67}, "Se": {"Vzz_1e21_V_per_m2": -6.2, "asymmetry": 0.39}}}, "ground_state": {"method": "r²SCAN", "program": "dft", "energy_above_hull_meV_per_atom": 8, "magnetic_order": "antiferromagnetic"}, "notes_on_the_results": {"notes": ["Where the asymmetry is near 1, Vzz's sign and axis say little.", "The remaining notes are on the crystal's structure and ground state.", "Without a U, the gap in r²SCAN of a compound with moments on an open d shell can be several times too narrow."]}, "run_times": {"this_property": ["r²SCAN single point with electric field gradients (14 atoms, 128 k-points, spin-polarised): 71 s on 4 vCPUs (AMD EPYC)."]}}